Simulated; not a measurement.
{"material": "amorphous Zn₅₃Hf₁₇Sn₁₆In₁₄ oxide", "family": "amorphous oxide semiconductors", "design": {"base": "Zn", "second": "In", "second_percent": 14, "third": "Hf", "third_percent": 17, "fourth": "Sn", "fourth_percent": 16}, "nominal_atomic_percent": {"Hf": 7.08, "In": 5.83, "O": 58.33, "Sn": 6.67, "Zn": 22.08}, "method": "One cell of this glass, which learned potentials quenched from the melt and DFT then relaxed. One cell's values scatter about the glass's. Springs kept the hot anions from pairing. So fast a quench leaves more disorder than a real glass has, and the composition may really crystallise or unmix. VASP then calculated the cells in r²SCAN+rVV10 at one k-point, without spin. A cell counts as relaxed if no force is over 0.15 eV/Å. A learned potential proposes how the ions follow a strain or a field, and directions in which it slides are pinned. That can leave one cell's modulus a fifth too high. The moduli are Voigt's averages, an upper bound. Neighbours are counted within 1.32 times the cation's usual distance to its three nearest anions, and their means are over the cations. The mean bond length averages each kind of bond's median. The formation energy is from the elements' crystals and molecules, whose runs had their own cutoff and k-meshes, with no correction. The electrons' responses are plain r²SCAN's. ε∞ is from our DFT code, by perturbation theory on a 3×3×3 mesh, with the cells as VASP had relaxed them. The ions' part of κ is VASP's, with Born charges from a finite field at one k-point. The spectrum is VASP's, of independent electrons on a 3×3×3 mesh, with the empty bands raised by HSE06's shift. Tauc's line is fitted where α is 30,000 to 200,000 per cm, and no gap is given where it ends well below the cells' lowest transitions. The index is at 633 nm, from our DFT code's ε∞, with that spectrum's dispersion.", "check_against_measurements": {"summary": "Against measurements on dense films and bulk glasses of oxides and oxynitrides, this method's mean error, and its root-mean-square error in a change, were: density 1% low and 5% (45 cases); Young's modulus 18% low and 21% (29 cases); index 1% high and 3% (34 cases); dielectric constant κ 3% low and 37% (76 cases); Tauc gap 13% low and 23% (31 cases, and 1 with no value). Over amorphous materials of all sorts, they were 1% high and 2% for 50 bond lengths, and 1% high and 13% for 53 coordination numbers. No formation energy or thermal conductivity was compared. Those cases had ε∞ from VASP's finite field at one k-point, so the index and κ with our DFT code's ε∞ haven't been compared with measurements.", "properties": {"density": {"bar": "met", "least_change_taken_as_resolved": "12%"}, "Young's modulus": {"bar": "missed, with an error in a change of 21% (23% among films), against a bar of 11% and 64% for predicting no change", "least_change_taken_as_resolved": "26%"}, "refractive index": {"bar": "missed, with an error in a change of 4.1% among films, against a bar of 3.5% and 19% for predicting no change", "least_change_taken_as_resolved": "7%"}, "dielectric constant κ": {"bar": "missed, with an error in a change of 37% (45% among films), against a bar of 15% and 90% for predicting no change", "least_change_taken_as_resolved": "57%"}, "mean bond length": {"bar": "missed, with an error in a change of 2.7% among films, against a bar of 2% and 22% for predicting no change", "least_change_taken_as_resolved": "4%"}, "mean coordination number": {"bar": "missed, with an error in a change of 13% (15% among films), against a bar of 10% and 69% for predicting no change", "least_change_taken_as_resolved": "17%"}}}, "atoms_in_the_cell": {"Hf": 7, "In": 6, "O": 59, "Sn": 7, "Zn": 22}, "density_g_per_cm3": 6.856, "youngs_modulus_gpa": 122.464, "mean_coordination": 5.024, "mean_bond_length_angstrom": 2.055, "formation_energy_ev_per_atom": -2.095, "static_dielectric_constant": 15.011, "refractive_index": 2.092, "bulk_modulus_gpa": 125.783, "shear_modulus_gpa": 45.773, "electronic_dielectric_constant": 4.206, "hse06_gap_between_levels_at_gamma_ev": 3.041, "failures": [], "structure_from_the_learned_potential": {"cubic_cell_side_angstrom": 10.788, "positions_angstrom": {"Hf": [[0.003, 5.462, 4.41], [6.061, 6.471, 5.531], [9.116, 4.663, 9.861], [0.379, 8.616, 3.265], [8.23, 3.887, 6.74], [3.866, 1.771, 10.602], [9.369, 1.0, 8.336]], "In": [[9.304, 8.155, 0.293], [10.609, 2.854, 2.255], [8.313, 6.437, 2.545], [2.204, 0.893, 3.692], [5.243, 1.127, 2.613], [8.77, 8.902, 5.624]], "O": [[9.893, 4.725, 5.992], [9.642, 7.254, 4.191], [8.468, 8.232, 9.17], [0.271, 8.944, 9.995], [10.309, 6.001, 8.898], [8.651, 0.038, 6.634], [8.769, 1.882, 2.637], [6.872, 0.255, 1.493], [1.464, 7.042, 4.213], [4.678, 3.831, 9.689], [0.417, 1.068, 7.012], [4.651, 0.885, 8.978], [7.725, 5.222, 8.293], [5.643, 8.62, 8.804], [2.459, 3.153, 0.299], [4.202, 5.099, 1.419], [10.666, 7.192, 1.757], [7.182, 4.811, 5.18], [7.179, 10.053, 4.145], [1.028, 1.195, 1.926], [1.555, 9.846, 4.443], [3.513, 2.456, 3.215], [9.336, 4.542, 3.205], [1.074, 4.544, 2.705], [7.385, 7.629, 6.532], [3.352, 2.312, 6.109], [1.68, 4.696, 5.484], [10.023, 9.896, 1.526], [6.557, 7.049, 3.685], [3.321, 8.544, 9.866], [6.329, 2.982, 7.104], [4.121, 10.495, 3.779], [9.808, 10.088, 4.099], [5.327, 6.173, 7.49], [7.947, 8.481, 1.9], [4.79, 8.059, 1.866], [1.714, 9.155, 1.647], [6.797, 4.738, 2.351], [10.524, 3.801, 0.287], [5.465, 2.479, 0.947], [2.128, 0.691, 9.964], [6.01, 6.308, 10.321], [6.086, 2.271, 4.163], [5.651, 0.037, 6.543], [9.241, 2.97, 8.286], [10.366, 1.091, 10.074], [3.004, 9.616, 7.11], [1.803, 6.024, 10.413], [10.561, 8.661, 6.7], [3.95, 0.309, 1.127], [8.664, 6.037, 0.444], [8.483, 2.358, 5.329], [7.583, 3.477, 10.558], [4.374, 7.759, 5.4], [7.654, 0.586, 9.254], [1.475, 3.573, 8.261], [2.473, 6.641, 7.401], [0.682, 2.175, 4.581], [4.389, 5.272, 4.631]], "Sn": [[2.867, 6.377, 5.484], [0.75, 10.641, 0.399], [5.977, 4.44, 0.496], [8.451, 10.552, 2.594], [7.69, 3.396, 3.67], [1.433, 2.83, 6.41], [6.942, 7.1, 8.569]], "Zn": [[6.255, 10.404, 8.392], [4.961, 7.944, 10.717], [7.171, 1.565, 0.05], [1.767, 7.903, 10.761], [5.591, 4.38, 8.132], [6.23, 8.836, 2.907], [0.922, 2.618, 9.886], [3.854, 7.874, 8.008], [2.822, 3.869, 2.156], [10.26, 7.849, 8.344], [3.239, 4.878, 10.364], [4.29, 9.765, 5.6], [1.225, 9.855, 6.426], [1.295, 5.518, 8.43], [3.532, 9.478, 2.136], [4.832, 1.711, 7.208], [4.978, 6.223, 2.756], [7.056, 0.839, 5.516], [3.174, 10.269, 8.893], [0.54, 5.525, 1.035], [4.402, 3.295, 4.755], [10.0, 0.992, 5.275]]}}, "structure_relaxed_by_dft": {"cubic_cell_side_angstrom": 10.766, "positions_angstrom": {"Hf": [[0.021, 5.439, 4.396], [6.055, 6.456, 5.52], [9.098, 4.642, 9.834], [0.393, 8.605, 3.269], [8.215, 3.861, 6.729], [3.857, 1.789, 10.565], [9.362, 0.98, 8.323]], "In": [[9.284, 8.14, 0.296], [10.59, 2.834, 2.257], [8.296, 6.422, 2.546], [2.206, 0.908, 3.714], [5.233, 1.133, 2.607], [8.759, 8.873, 5.619]], "O": [[9.936, 4.611, 5.979], [9.624, 7.229, 4.191], [8.454, 8.219, 9.155], [0.272, 8.929, 9.971], [10.263, 5.98, 8.847], [8.631, 0.012, 6.636], [8.741, 1.875, 2.622], [6.851, 0.249, 1.485], [1.467, 7.029, 4.194], [4.662, 3.83, 9.668], [0.406, 1.07, 6.991], [4.646, 0.894, 8.95], [7.692, 5.201, 8.261], [5.639, 8.608, 8.805], [2.448, 3.16, 0.303], [4.19, 5.104, 1.414], [10.649, 7.185, 1.764], [7.193, 4.809, 5.173], [7.165, 10.044, 4.142], [1.038, 1.183, 1.936], [1.566, 9.832, 4.444], [3.51, 2.455, 3.206], [9.321, 4.527, 3.21], [1.07, 4.538, 2.704], [7.373, 7.613, 6.529], [3.293, 2.278, 6.07], [1.705, 4.698, 5.455], [10.0, 9.88, 1.519], [6.556, 7.042, 3.681], [3.312, 8.522, 9.863], [6.3, 2.972, 7.056], [4.119, 10.48, 3.767], [9.794, 10.06, 4.088], [5.302, 6.176, 7.469], [7.925, 8.468, 1.899], [4.771, 8.041, 1.876], [1.705, 9.134, 1.648], [6.788, 4.722, 2.349], [10.488, 3.781, 0.288], [5.452, 2.483, 0.945], [2.121, 0.706, 9.938], [6.006, 6.301, 10.307], [6.067, 2.276, 4.154], [5.633, 0.034, 6.523], [9.218, 2.953, 8.279], [10.333, 1.083, 10.068], [3.014, 9.576, 7.106], [1.774, 6.009, 10.382], [10.56, 8.623, 6.67], [3.953, 0.316, 1.108], [8.66, 6.024, 0.447], [8.459, 2.332, 5.32], [7.558, 3.477, 10.518], [4.375, 7.745, 5.345], [7.641, 0.589, 9.234], [1.475, 3.569, 8.241], [2.466, 6.632, 7.382], [0.655, 2.191, 4.545], [4.396, 5.258, 4.625]], "Sn": [[2.872, 6.377, 5.47], [0.755, 10.622, 0.404], [5.963, 4.443, 0.496], [8.431, 10.529, 2.583], [7.674, 3.385, 3.662], [1.38, 2.857, 6.382], [6.93, 7.087, 8.556]], "Zn": [[6.243, 10.392, 8.363], [4.962, 7.944, 10.707], [7.151, 1.567, 0.049], [1.76, 7.876, 10.76], [5.571, 4.368, 8.102], [6.203, 8.829, 2.919], [0.926, 2.608, 9.861], [3.848, 7.845, 8.016], [2.818, 3.87, 2.158], [10.251, 7.845, 8.331], [3.227, 4.888, 10.347], [4.285, 9.738, 5.579], [1.237, 9.835, 6.428], [1.285, 5.513, 8.401], [3.522, 9.472, 2.125], [4.788, 1.701, 7.171], [4.956, 6.217, 2.767], [7.041, 0.838, 5.508], [3.174, 10.246, 8.886], [0.517, 5.509, 1.034], [4.388, 3.289, 4.757], [9.979, 0.974, 5.26]]}}, "run_times": ["r²SCAN response to a field in our DFT code, 4 runs (98 to 103 atoms): 32 to 42 s each on one H100."]}